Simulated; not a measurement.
{"fragment": "SiH4", "formula": "SiH4", "covered_by": "Cl*, 10 in the cell, or 8.9 a nm²", "face": "Mo(110)", "about": "Part of a network of reactions for the thermal atomic layer deposition of Mo on itself. The slab was cut from the crystal at rev-vdW-DF2's lattice (a = 3.149 Å), and is 6.7 Å thick, with its lowest 50% of atoms held. In rev-vdW-DF2's tests of this slab with Cl, CO and an adatom, a finer k-mesh than the energies' moved an energy of adsorption by up to 0.03 eV (1.5%), a wider cell (where the site was the same) by 0.02 eV (0.8%), and more held layers by 0.02 eV (0.9%), where the percentages are of those energies' mean size. ", "method": "Plane-wave PAW DFT in our DFT code. rev-vdW-DF2 made the structures and vibrations, from starts that learned potentials proposed, and r²SCAN+rVV10, optB88-vdW and RPBE are single points on those structures. optB88-vdW is close kin to rev-vdW-DF2, so their agreement shows little. RPBE has no dispersion, so it binds large fragments too weakly, to the slab and to each other. A star marks what is adsorbed. Energies are electronic, with no zero-point energy unless they say so. PET-MAD ran with D3 dispersion. The slab is Mo64, with its lowest 32 atoms held, in a cell of 1.12 nm² by 27.5 Å, with a dipole correction. Its k-mesh is 2×2 shifted for structures and 3×3 for energies, which are extrapolated from a Gaussian smearing of 0.2 eV. Each energy had a search for lower electronic states. rev-vdW-DF2's also tested for a magnet, and the other methods have spin only where it found one. In a bond or a structure the slab's atoms are marked (s) and the layer's (l), and z is from the slab's highest atom under the layer alone. Atoms count as bonded within 1.22 times the sum of their covalent radii plus 0.1 Å, and hollows of different stacking aren't told apart. Wavenumbers are with the slab held still, so by the reduced mass the stretch of a bond to one of its atoms is too low, by up to about half where that atom is much the lighter. The layer is held still too, so the stretch of a heavy atom's bond to one of its light atoms can be several times too low. The layer's copies are spectators, and whatever the equation names is added to them. Every structure has that same count, which stay whole on the slab but are arranged anew, and its energy is taken against the layer alone, as its own search arranged it, which needn't be the lowest way. What is added can squeeze the spectators into the rest of a small cell, which can cost more than on a wide face at this coverage. Only a metal atom that is added, bare or in a complex, may bond to spectators, and not if one of its ligands is their like. Any other bond to one counts as another species, and so as another step. Whether such a layer would form, or last at a process's temperature, isn't tested here.", "the_layer_alone_in_rev-vdW-DF2": {"copies_by_their_bonds": {"Cl to 3 Mo": 10}}, "known_errors": ["Against 9 binding energies of H, O and small molecules on Ru, Rh and Ir, derived from measurements, the mean absolute error was 0.33 eV (29% of the mean size) in rev-vdW-DF2, 0.49 (43%) in r²SCAN+rVV10, 0.33 (29%) in optB88-vdW and 0.29 (25%) in RPBE. In rev-vdW-DF2, all of them were too strong. RPBE's error is mostly that of NH₃ and two alkanes, which it binds too weakly or not at all. In rev-vdW-DF2, 7 differences between them of over 0.2 eV (0.61 on average) were 25% off, and 100% had the right sign. So rev-vdW-DF2 missed our pass mark (0.2 eV and 25%, with differences under 50% off and 85% right in sign). Trends between faces are barely tested. No measured case had a halogen, a precursor or a large ligand, or was on Mo or a compound.", "That check is of clean faces. Among spectators only two values were checked, water's binding among O on Ru and CO's barrier to burning among O on Rh (with 0.44 of a layer, against the measured 0.5), and the mean absolute error was 0.18 eV (20% of the mean size) in rev-vdW-DF2, 0.33 (37%) in r²SCAN+rVV10, 0.18 (21%) in optB88-vdW and 0.27 (30%) in RPBE. These are too few for a pass.", "A lower arrangement may exist. A fragment that is no step's reactant has seldom had such a start.", "Of 161 random states and tops on covered faces, a search twice as long from another seed found one lower by over 0.1 eV for 29 (18%), by 1.12 eV at most, and only a higher one for 25. It found one for 1 of the 2 that had none.", "In 14 random cases with no spin in the narrower cells, VASP's r²SCAN+rVV10 gave the saddles' heights over their two ends within 0.008 eV of this program's on average (1.0% of their mean size), and 0.04 eV at worst."], "search": "The learned potential PET-MAD relaxed 56 starts, and then 32 changes to the lowest. The starts brought the free molecule down onto the layer or into a hole in it, or took its poses from the clean face, so a lower form may lie behind a barrier. Some were set aside, as it broke up (15 starts); a spectator rose out of contact with the slab (2 starts); it bonded to a spectator (1 start). Another learned potential relaxed the lowest again. DFT relaxed 5 of the proposed structures.", "reaction": "SiH4(g) → SiH4*", "its_energy_eV": {"covered": {"rev-vdW-DF2": -0.18, "r²SCAN+rVV10": -0.19, "optB88-vdW": -0.25, "RPBE": 0.11, "range": "0.36 eV, 197% of their mean size (0.07 eV without RPBE)", "signs": "differ, but only by RPBE's"}, "clean": {"rev-vdW-DF2": -2.45, "r²SCAN+rVV10": -2.78, "optB88-vdW": -2.26, "RPBE": -1.83}}, "rise_from_the_clean_face_eV": {"rev-vdW-DF2": 2.27, "r²SCAN+rVV10": 2.59, "optB88-vdW": 2.01, "RPBE": 1.94, "range": "0.65 eV, 30% of their mean size (0.58 eV without RPBE)", "signs": "agree"}, "entrance": {"about": "A rough estimate of what it costs to get through the layer. PET-MAD pressed the molecule through the layer onto the slab and lifted it off in several ways, and DFT relaxed only the highest point of the lowest one or two, with the height of its centre held and springs that keep its bonds from stretching far, which can raise it. A point whose layer then moved by over 0.8 Å is passed over, so the easiest way in may be lower. It lay 1.8 Å from the slab. That is no saddle, it includes any rearranging of the layer, and the factor has no entropy. The layer moved by up to 0.5 Å in that relaxation, so a point further in may lie higher.", "above_the_free_molecule_eV": {"rev-vdW-DF2": 0.78, "r²SCAN+rVV10": 0.68, "optB88-vdW": 0.89, "RPBE": 1.87, "range": "1.19 eV, 113% of their mean size (0.21 eV without RPBE)", "signs": "agree"}, "°C": [200, 300, 400], "log10_Boltzmann_factor": {"rev-vdW-DF2": [-8.3, -6.8, -5.8], "r²SCAN+rVV10": [-7.2, -5.9, -5.1], "optB88-vdW": [-9.5, -7.8, -6.7], "RPBE": [-20.0, -16.5, -14.0], "range": [12.8, 10.6, 8.9], "range_without_RPBE": [2.3, 1.9, 1.6]}}, "in_rev-vdW-DF2": {"bonded": "it lies clear of the slab", "bonded_on_the_clean_face": "Si to 3 Mo; H to 1 Mo (×3)", "bonds_to_the_slab_Å": "none, and the nearest contact is 4.12 Å", "own_bonds_Å": {"Si1–H2": 1.49, "Si1–H3": 1.49, "Si1–H4": 1.49, "Si1–H5": 1.49}, "bader_charge_e": 0.0, "bader_charges_e": {"Si1": 2.62, "H2": -0.65, "H3": -0.65, "H4": -0.65, "H5": -0.66}, "work_function_eV": {"the_layer_alone": 4.63, "with_it": 4.63}, "wavenumbers_cm-1": "36 45 58 95 104 137 880 882 887 946 947 2169 2177 2180 2182", "to_the_nearest_spectators_Å": ["H4–Cl(l) 3.08", "H4–Cl(l) 3.29", "Si1–Cl(l) 3.74"], "structure_Å": "Si1 0.00 0.00 4.81; H2 -0.54 -1.38 4.94; H3 -1.12 0.96 4.63; H4 0.91 0.07 3.63; H5 0.76 0.36 6.04; Cl(l) 1.79 2.31 1.71; Cl(l) 3.43 -0.78 1.71; Cl(l) -1.97 -0.77 1.73"}, "notes": ["SiH4* is bound differently on the clean face (Si to 3 Mo; H to 1 Mo (×3)), so the two faces' values are of unlike states."], "doubts": ["Some of these results are doubtful; see the notes after them."], "notes_on_the_results": {"doubts": ["In rev-vdW-DF2 2 of 5 starts of SiH4* didn't stay as they were. The lowest of those became SiH3* + H*, 0.10 eV above the given state, which may be short-lived.", "On PET-MAD 17 of 56 starts of SiH4* broke up, so it may split where it reaches the slab, as most of those starts put it in a ready hole in the layer. Its state is only the lowest that stayed whole.", "In rev-vdW-DF2 1 of 2 starts of SiH4* on the clean face didn't stay as they were. The lowest of those became SiH3* + H*, 0.32 eV below the given state, which may be short-lived.", "On PET-MAD 29 of 32 starts of SiH4* on the clean face broke up, so it may split as it lands. Its state is only the lowest that stayed whole."]}, "run_times": ["a search for a fragment's layers with the learned potential PET-MAD (80 atoms): 1,005 s on 16 vCPUs (AMD EPYC).", "anneals by molecular dynamics, and relaxations with a learned potential, and not DFT (74 atoms): 76 s on one shared H100.", "relaxations with a learned potential, and not DFT, 2 runs (74 to 79 atoms): 2 s each on one shared H100.", "rev-vdW-DF2 relaxation of a slab in our DFT code, 10 runs (74 to 79 atoms): 35 to 248 s each on 16 vCPUs (AMD EPYC).", "rev-vdW-DF2 single point on a slab in our DFT code, with a search for lower electronic states, 7 runs (74 to 79 atoms): 24 to 625 s each on 16 vCPUs (AMD EPYC).", "a search for a fragment's poses with the learned potential PET-MAD (69 atoms): 153 s on 16 vCPUs (AMD EPYC).", "a search for a fragment's poses among spectators with the learned potential PET-MAD (79 atoms): 306 s on 16 vCPUs (AMD EPYC).", "r²SCAN+rVV10 single point on a slab in our DFT code, with a search for lower electronic states, 4 runs (74 to 79 atoms): 152 to 378 s each on 16 vCPUs (AMD EPYC).", "optB88-vdW single point on a slab in our DFT code, with a search for lower electronic states, 4 runs (74 to 79 atoms): 42 to 102 s each on 16 vCPUs (AMD EPYC).", "RPBE single point on a slab in our DFT code, with a search for lower electronic states, 4 runs (74 to 79 atoms): 33 to 90 s each on 16 vCPUs (AMD EPYC).", "rev-vdW-DF2 force constants of an adsorbate by finite differences in our DFT code (79 atoms): 758 s on 16 vCPUs (AMD EPYC).", "rev-vdW-DF2 relaxation with a molecule's height held in our DFT code, with the learned potential PET-MAD choosing the steps, 2 runs (79 atoms): 87 to 130 s each on 16 vCPUs (AMD EPYC)."]}